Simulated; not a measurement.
{"formula": "Cs2PoI6", "space_group": "Fm-3m", "property": "effective masses", "method": {"name": "r²SCAN+rVV10 without spin–orbit coupling or phonons, as the bare bands' conductivity masses, averaged over each edge's carriers at 300 K", "program": "The DFT code and BoltzTraP2 26.3.1", "known_error": "Without spin–orbit coupling, masses in compounds of Tl, Pb, Bi, Po or At can be far off, and in our tests on two lead chalcogenides were about four times the measured ones or more."}, "notes": ["The distance to the next band is the least at one k-point, among the states within 0.1 eV of the edge.", "Spin–orbit coupling on its heavy atoms can change the masses markedly.", "Spin–orbit coupling splits a degenerate valence top, and in our tests on nine cubic crystals made the holes' density-of-states mass 1.8 times lighter.", "The remaining notes are on the crystal's structure and ground state.", "Nearly all the compounds of Po from which the hull is built are copies of like elements' compounds, so a missing competing phase is likelier than usual.", "Without spin–orbit coupling, the gap in r²SCAN+rVV10 of a compound of Pb, Bi or Po can be far wider than the real one, as it is in PbTe and Bi₂Te₃.", "With spin–orbit coupling a gap in r²SCAN+rVV10 is usually too narrow, so it needn't be nearer the real one than the gap without."], "structure": {"cell": {"a": 11.786}, "sites": [["Cs", "8c", 0.25, 0.25, 0.25], ["Po", "4a", 0, 0, 0], ["I", "24e", 0.2542, 0, 0]], "relaxed_in": "r²SCAN+rVV10", "starting_structure": "a calculated one from the Materials Cloud three-dimensional crystals database, as copied in the data set Massive Atomic Diversity"}, "values": {"electron_mass_mₑ": 0.3, "electron_density_of_states_mass_mₑ": 0.76, "effective_density_of_conduction_states_at_300_K_per_cm3": 1.7e+19, "conduction_bottom_at": "L", "distance_to_the_next_conduction_band_eV": 1.23, "hole_mass_mₑ": 1.2, "hole_density_of_states_mass_mₑ": 4.6, "effective_density_of_valence_states_at_300_K_per_cm3": 2.5e+20, "valence_top_at": "Γ", "distance_to_the_next_valence_band_eV": 0.0}, "ground_state": {"method": "r²SCAN+rVV10", "program": "dft", "energy_above_hull_meV_per_atom": 0, "magnetic_order": "none"}, "notes_on_the_results": {"notes": ["Three bands meet at the valence top."]}, "run_times": {"this_property": ["r²SCAN+rVV10 single point with band energies (9 atoms, 3×3×3 k-mesh, bands at 10 k-points): 16 s on 4 vCPUs (AMD EPYC).", "r²SCAN+rVV10 single point with band energies, 5 runs (9 atoms, 3×3×3 k-mesh): from 16 s (bands at 76 k-points) to 38 s (bands at 320 k-points) on 16 vCPUs (AMD EPYC), summing to 2.2 min.", "BoltzTraP2, band interpolation and Boltzmann transport (9 atoms, 7 bands, 292 irreducible k-points): 8 s on 4 vCPUs (AMD EPYC).", "Together these used 37 vCPU-minutes."]}}